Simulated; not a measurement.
{"formula": "LiNi3Si", "space_group": "Cmcm", "property": "orbital make-up of the electronic states", "method": {"name": "r²SCAN, with Löwdin's projections of the states", "program": "our DFT code", "known_error": "In our tests on 61 crystals, our DFT code and VASP agreed within 0.05 eV on a centre and 1 point on a share nine times in ten, but another choice of orbitals often changes a share by 10 to 60% of itself, and typically moves a centre by 0.1 eV, or by 0.3 for an early metal's d and 0.7 for a metal's p."}, "notes": ["Our DFT code projects the states on free atoms' orbitals, made orthogonal by Löwdin's method, and our own script averages over energy, so counts and shares are approximate.", "A shell's centre is the mean energy of the middle 80% of its filled states, over all its element's atoms, and its marks are the means around their 10% and 90% points. Its count includes its share of the bonds, so a formally empty shell has one too.", "Energies are from the Fermi level, and states are counted down to −12 eV, or −17 for Si 3p. A shell may have gaps between its marks, so its centre is a mean and needn't be a level. Weight in a distant band can pull a mark far out, and the centre too.", "Densities of states are of both spins, and are converged to about 5%, except beside narrow peaks and in dips. Those at the Fermi level are averaged over about 0.1 eV, so beside a steep edge they take in its tail.", "The rest of the states lies in shells that aren't named, such as most elements' outer s, or in no orbital, as between the atoms. Most metals' empty p shells aren't projected on, so their neighbours' counts and shares take in part of that weight."], "structure": {"cell": {"a": 3.793, "b": 14.277, "c": 3.802}, "sites": [["Li", "4c", 0, 0.1508, 0.25], ["Ni", "4c", 0, 0.5559, 0.25], ["Ni", "4c", 0, 0.7503, 0.25], ["Ni", "4c", 0, 0.9437, 0.25], ["Si", "4c", 0, 0.3507, 0.25]], "relaxed_in": "r²SCAN", "starting_structure": "a calculated one from the Alexandria database"}, "values": {"filled_shells": {"Ni 3d": {"electrons_per_atom": 8.9, "centre_eV": -2.14, "lower_mark_eV": -3.9, "upper_mark_eV": -0.7}, "Si 3p": {"electrons_per_atom": 3.3, "centre_eV": -4.59, "lower_mark_eV": -6.5, "upper_mark_eV": -1.8}}, "states_at_the_fermi_level_per_eV_per_atom": 0.59, "mean_states_per_eV_per_atom_in_ranges_from_the_fermi_level": {"−1.5 to 0 eV": 1.01, "−0.3 to 0 eV": 0.5, "0 to 0.3 eV": 0.56, "0 to 1.5 eV": 0.38}, "shares_at_the_fermi_level_percent": {"Ni 3d": 76, "Si 3p": 13, "the rest": 11}, "states_at_the_fermi_level_per_eV_per_atom_of_its_element": {"Ni 3d": 0.74, "Si 3p": 0.39}}, "ground_state": {"method": "r²SCAN", "program": "our DFT code", "energy_above_hull_meV_per_atom": 27, "magnetic_order": "none"}, "notes_on_the_results": {"notes": ["Within 1.5 eV of the Fermi level the density of states, per eV and atom and averaged over about 0.1 eV, is highest (1.84) at −0.85 eV. It stays above half of that from −1.03 to −0.43 eV. Within 1.5 eV of the Fermi level it is lowest (0.26) at the upper end of that range."]}, "run_times": {"this_property": ["Our DFT code, r²SCAN single point with density of states (10 atoms, 900 k-points, 5,508-point k-mesh for the density of states): 45 s on 16 vCPUs (Intel Xeon)."]}}